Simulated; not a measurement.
{"film": "amorphous Ga₂O₃", "defect": "one H in an oxygen vacancy", "method": "Plane-wave PAW DFT in VASP 6.6.1, with the potentials In_d, Ga_d_GW, Zn, O and H, at 450 eV, in a periodic amorphous cell of about 72 metal atoms, made self-consistent at the one k-point (¼, ¼, ¼). Each run begins with a rough one in PBEsol, which in a charged cell gives a BRMIX warning, as it starts from neutral atoms. Every run is a single point at a structure that r²SCAN relaxed in our DFT code, in a cell that a learned potential had quenched. A defect's structure is a minimum from a search about one site. It needn't be the lowest there, nor its charge the stable one. The cell has one defect for about 100 O, and a uniform background cancels any charge. Its O are matched to the perfect film's by the least movement, which also names any vacant site, and a distance from the defect is from the nearest of that site and its H. r²SCAN and LAK are meta-GGAs, and HSE06 is a screened hybrid. A quadrupole coupling, as NMR sees it, is C_Q = eQV_zz/h, where V_zz is the largest principal value in size of the electric field gradient at the nucleus, with the atoms at rest and no spin. η is that tensor's asymmetry, from 0 to 1, and near 1 the sign of C_Q means little. Q is 2.85783 for ²H, −25.58 for ¹⁷O, 772 for ¹¹⁵In, 107 for ⁷¹Ga and 122 for ⁶⁷Zn, in mb (Pyykkö, Mol. Phys. 116, 1328, 2018), the last good to 8%. The cores are frozen, so their polarisation is left out. The atoms described are any H, any hydroxyl's O, the nearest metal to any H on metal and, where electrons are trapped, the nearby metal or pair of metals whose spheres gain most s electrons in r²SCAN. Beside an H, those must also match the metals that hold the electrons in our DFT code. If that leaves no O or no metal, the most changed one is added, which is that within 4 Å whose 1s level the defect moves most, up or down. In, Ga and Zn count as bonded to O within 2.65, 2.35 and 2.5 Å, and to H within 2.45, 2.2 and 2.25, and H to O within 1.3.", "film's_making": "The film is modelled by 8 cubic, periodic and stoichiometric cells of 180 atoms, with no surface and no hydrogen of their own. A learned potential cooled each from a melt, at 10 K/ps from 1,900 to 700 K, at no pressure. r²SCAN relaxed the cells to zero pressure, though a cube keeps a shear stress of about 1 GPa, and aged them: it put a vacancy (neutral, and +2) or a proton at each O, or a hydride beside each metal atom, relaxed, undid that and relaxed again, and kept any form that was over 0.04 eV lower with no O–O or metal–metal bond. A wider search can still find lower ones. A sputtered or ALD film isn't made so, and its structure may differ.", "known_errors": "Against PySCF's r²SCAN with all electrons in 11 small molecules, the gradients at In, Ga and Zn were on average 10 to 12% too small with the usual potentials, and 2 to 4% with semicore ones, which free the next s and p shells. With either they were about 4% too small at O, and 3% too large at H. In four cells of amorphous InGaZnO₄, semicore potentials raised In's by 10%, Ga's by 9% and Zn's by 4%. No value here is corrected for that. In five defects' cells with the usual potentials, a cutoff of 600 eV or four k-points moved an element's in r²SCAN by under 1% on average. No larger cell was tried, and no second code has repeated a film.", "lab_check": "Against seven measured couplings of Zn, Ga and O in crystalline oxides and hydroxides, r²SCAN's median miss was 20%, which misses our bar of 15%, LAK's 20% and HSE06's 18%. r²SCAN's were 20 to 26% too small at three Ga, 43% at the one Zn, and up to 17% too large at three O. With semicore potentials, which we tried afterwards, its median miss was 18%. We found none at In or H, or in a film.", "series": "Quadrupole couplings: single H atoms in oxygen vacancies in amorphous Ga₂O₃", "cell": {"name": "cell 1, site 80", "atoms_with_no_defect": "Ga72 O108", "side_Å": 12.95, "film's_density_g/cm³": 5.26}, "charge": "+1", "hydrogen_is": "H on metal", "metals_about_the_vacant_site_in_the_perfect_film": "Ga3", "atoms_within_4_Å_of_the_defect_or_described_below,_by_their_numbers_in_this_cell,_xyz_in_Å": "the vacant site: -0.28 -0.54 -0.02; H 179: 0.00 0.00 0.00; Ga 18: 0.53 -0.07 -1.50; Ga 57: -2.25 -0.60 -0.16; O 110: -1.30 -2.44 0.10; Ga 45: 0.25 -2.45 1.11; O 117: -1.62 -0.69 -1.90; O 163: 1.84 -1.47 0.70; O 151: -0.16 1.46 -2.35; O 101: -2.48 -0.58 1.69; O 162: -2.49 1.36 -0.53; O 81: 2.32 0.32 -1.74; O 103: 0.74 0.71 2.75; O 167: 0.72 -1.65 -2.55; O 119: -0.27 -1.74 2.76; Ga 5: 2.15 -0.30 2.12; Ga 13: -1.12 0.20 2.83; Ga 70: -0.99 -2.28 -2.63; O 152: -1.54 2.06 2.17; Ga 64: -2.03 1.39 -2.38; Ga 71: 3.65 0.17 -0.50; O 146: 1.25 -3.86 0.50; Ga 53: 0.87 2.98 -2.10; O 169: 3.49 0.72 1.27; Ga 23: -2.82 2.47 0.90; O 164: -4.09 -0.68 -0.62; O 150: 2.08 3.22 -0.71", "nuclei": [{"nucleus": "²H of atom 179", "is": "an H on metal", "neighbours_(and_how_many_O_each_metal_has)": "Ga at 1.59 Å (4 O); nearest O at 2.46 and 2.59 Å", "C_Q_MHz": {"r²SCAN": 0.066, "LAK": 0.069, "HSE06": 0.067}, "η": {"r²SCAN": 0.14, "LAK": 0.13, "HSE06": 0.14}}, {"nucleus": "¹⁷O of atom 101", "is": "the most changed O within 4 Å", "neighbours_(and_how_many_O_each_metal_has)": "Ga at 1.87 Å (5 O), Ga at 1.88 Å (4 O), Ga at 1.94 Å (5 O)", "from_the_defect_Å": 2.79, "in_the_perfect_film": "Ga at 1.86 Å (5 O), Ga at 1.90 Å (5 O), Ga at 1.92 Å (5 O)", "moved_from_there_Å": 0.09, "in_the_perfect_film_in_r²SCAN": {"C_Q_MHz": 4.82, "η": 0.29}, "C_Q_MHz": {"r²SCAN": 5.8, "LAK": 5.5, "HSE06": 5.93}, "η": {"r²SCAN": 0.44, "LAK": 0.46, "HSE06": 0.42}}, {"nucleus": "⁷¹Ga of atom 18", "is": "the nearest metal to an H on metal", "neighbours": "O at 1.85, 1.89, 1.91 and 2.28 Å; H at 1.59 Å; nearest metal Ga at 2.91 Å", "from_the_defect_Å": 1.59, "in_the_perfect_film": "O at 1.81, 1.83, 1.85 and 1.87 Å; nearest metal Ga at 3.08 Å", "moved_from_there_Å": 0.1, "in_the_perfect_film_in_r²SCAN": {"C_Q_MHz": -17.0, "η": 0.36}, "C_Q_MHz": {"r²SCAN": -19.6, "LAK": -19.6, "HSE06": -20.0}, "η": {"r²SCAN": 0.19, "LAK": 0.19, "HSE06": 0.19}}], "other_atoms_within_4_Å": {"columns": "the atom (and its neighbours), its distance from the defect in Å, C_Q in MHz in the perfect film in r²SCAN, the same here in r²SCAN, LAK and HSE06, and η here in r²SCAN", "rows": ["Ga 57 (5 O) 1.98 21.4 -27.1 -27.5 -28.1 0.67", "O 110 (Ga3) 2.16 4.28 5.15 4.93 5.27 0.21", "Ga 45 (4 O, was 5 O) 2.28 -6.7 28.5 28.5 29.3 0.38", "O 117 (Ga4, was Ga3) 2.31 4.50 3.36 3.22 3.44 0.80", "O 163 (Ga3) 2.42 -4.20 4.03 3.83 4.14 0.49", "O 151 (Ga3) 2.78 6.38 5.34 4.94 5.55 0.50", "O 162 (Ga3) 2.88 5.82 4.96 4.69 5.11 0.76", "O 81 (Ga3) 2.92 5.44 5.49 5.19 5.65 0.07", "O 103 (Ga3) 2.93 6.26 6.29 5.94 6.45 0.52", "O 167 (Ga3) 2.94 5.38 4.68 4.33 4.91 0.27", "O 119 (Ga3) 3.03 5.11 5.54 5.32 5.64 0.74", "Ga 5 (4 O) 3.03 16.6 12.5 12.6 12.8 0.64", "Ga 13 (5 O) 3.05 -11.0 -13.0 -13.2 -13.5 0.78", "Ga 70 (4 O) 3.21 -6.1 18.1 18.2 18.6 0.79", "O 152 (Ga3) 3.37 6.30 6.37 5.87 6.60 0.22", "Ga 64 (5 O, was 4 O) 3.42 -12.2 -11.5 -11.6 -11.9 0.90", "Ga 71 (4 O) 3.69 10.6 -16.6 -16.5 -17.1 0.70", "O 146 (Ga3) 3.69 5.39 5.32 4.88 5.53 0.34", "Ga 53 (5 O) 3.75 -21.7 19.7 19.9 20.4 0.92", "O 169 (Ga3) 3.78 6.40 6.38 5.94 6.60 0.22", "Ga 23 (4 O) 3.86 -7.9 6.1 6.1 6.3 0.48", "O 164 (Ga3) 3.86 -3.08 5.00 4.80 5.09 0.38", "O 150 (Ga3) 3.90 4.35 4.51 4.17 4.64 0.36"]}, "run_times": ["r²SCAN ground state, with core levels and field gradients, in VASP, 2 runs (180 atoms): 492 to 860 s each on 16 vCPUs (AMD EPYC).", "LAK ground state, with core levels and field gradients, in VASP (180 atoms): 708 s on 16 vCPUs (AMD EPYC).", "HSE06 ground state, with core levels and field gradients, in VASP (180 atoms): 3,389 s on 16 vCPUs (AMD EPYC)."]}